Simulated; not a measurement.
{"formula": "NaOH", "space_group": "P2_1/m", "property": "dielectric response", "method": {"name": "r²SCAN perturbation theory for the field, and r²SCAN+rVV10 finite displacements for the vibrations, at 0 K", "program": "dft", "known_error": "In our tests against measurements, in r²SCAN, electronic permittivities of main-group and closed-shell compounds were typically 4% too high (65 crystals), but no tested crystal was molecular or hydrogen-bonded."}, "notes": ["Harmonic stretches of bonds to H lie several per cent above the real ones.", "The indices and the reflectance, at normal incidence, hold well below the gap and above the vibrations, and the polarisability is by Clausius and Mossotti's relation. A single permittivity is a mean over directions, and the single index and the reflectance follow from the mean electronic permittivity. The principal indices are listed lowest first, and the birefringence is their spread.", "Tensors have x along a and y in the plane of a and b, and a Born tensor is that of the atom at its site's listed position, with a row for each direction of the field.", "The listed frequencies are harmonic, at Γ and transverse, with each degenerate set given once, and a negative one is imaginary. Stability away from Γ wasn't calculated.", "The remaining notes are on the crystal's structure and ground state.", "The gap in r²SCAN+rVV10 is typically 20 to 30% too narrow, by our tests."], "caution": "Some of these results are doubtful; see the notes after them.", "values": {"static_permittivity": null, "electronic_permittivity": 2.29, "ionic_permittivity": null, "refractive_index": 1.51, "principal_refractive_indices": [1.481, 1.528, 1.534], "birefringence": 0.052, "reflectance_below_the_gap": 0.042, "electronic_polarisability_Å3_per_formula_unit": 2.09, "static_permittivity_tensor": null, "electronic_permittivity_tensor": [[2.24, 0, -0.07], [0, 2.35, 0], [-0.07, 0, 2.29]], "born_charges_e": [{"site": "Na", "mean": 1.01, "tensor": [[1.01, 0, -0.01], [0, 0.99, 0], [-0.01, 0, 1.05]]}, {"site": "O", "mean": -1.31, "tensor": [[-1.22, 0, 0.11], [0, -1.44, 0], [0.1, 0, -1.28]]}, {"site": "H", "mean": 0.3, "tensor": [[0.22, 0, -0.1], [0, 0.45, 0], [-0.09, 0, 0.23]]}], "infrared_active_frequencies_cm-1": [-143, 200, 255, 314, 758, 3775], "permittivity_that_each_adds": null, "other_optical_frequencies_cm-1": [142, 148, 225, 251, 265, 311, 637, 867, 3766], "highest_polar_longitudinal_frequency_cm-1": 3780}, "measured": ["Measured on NaOH (orthorhombic, Cmcm): refractive index 1.47 (at 589 nm, middle principal value).", "Measured on NaOH (orthorhombic, Cmcm): refractive index 1.457 (at 589 nm, least principal value)."], "structure": {"cell": {"a": 3.328, "b": 3.47, "c": 5.14, "beta": 101.31}, "sites": [["Na", "2e", 0.1919, 0.25, 0.301], ["O", "2e", 0.2914, 0.25, 0.758], ["H", "2e", 0.5072, 0.25, 0.9131]], "relaxed_in": "r²SCAN+rVV10", "starting_structure": "a calculated one from the Materials Project"}, "ground_state": {"method": "r²SCAN+rVV10", "program": "dft", "energy_above_hull_meV_per_atom": 10, "magnetic_order": "none"}, "notes_on_the_results": {"notes": ["The static permittivity is too unsure to count as a result. A vibration at Γ is imaginary, at 143i cm⁻¹, so in r²SCAN+rVV10 the crystal would distort, unless zero-point motion or heat holds it. The ions' response holds only at a minimum. Moving the atoms along the vibration at 143i cm⁻¹ would lower the space group to P2_1. From the electrons and the real vibrations alone, the static permittivity would be 2.37 along b, and from 4.94 to 9.89 in the plane of a and c, with a mean of 5.74. That leaves out a polar vibration that came out imaginary or at zero, so a real crystal's value may be far higher for a field along that vibration's dipole.", "The lowest optical vibration's kinetic energy is 60% H and 31% O, and the highest one's 94% H.", "The structure's symmetry forbids piezoelectricity.", "The remaining notes are on the crystal's structure and ground state.", "The crystal lies 10 meV per atom above another structure of this formula, one from the Materials Project in space group Pbcm."]}, "run_times": {"this_property": ["r²SCAN+rVV10 finite-difference Γ-point phonons with their ground state (6 atoms, 168 k-points): 15 s on 16 vCPUs (AMD EPYC).", "r²SCAN DFPT permittivity and Born charges with their ground state (6 atoms, 168 k-points, further k-points of its own for the field's response): 7 s on 16 vCPUs (AMD EPYC).", "Together these used 5.9 vCPU-minutes."]}}